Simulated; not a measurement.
{"compound": "Ga2(C7H16NO2)2(Me)4", "formula": "C18H44Ga2N2O4", "g_per_mol": 492.0, "ligands_with_charges_guessed_from_their_bond_lengths": {"C7H16NO2": "COCCNCC(C)(C)[O-], bound by 1 N and 1 O to 2 metal atoms in the start", "Me": "[CH3-], bound by 1 C in the start"}, "crystal": "This packing is hypothetical. The start is the measured structure of Al2(C7H16NO2)2(Me)4 (at 296 K, Kim et al., 2014, doi:10.1021/om500257j; COD 4083481), with its Al replaced by Ga. A real crystal of the compound, if there is one, may pack or join in another way, which would probably make it less volatile. As it's used here, it's in P-1 and is made of molecules, with 2 C18H44Ga2N2O4 in a primitive cell.", "method": "Plane-wave PAW DFT in VASP 6.6.1, at 520 eV, without spin–orbit coupling. rev-vdW-DF2 relaxed the crystal, with its cell and in its starting symmetry unless a mode at Γ proved clearly unstable, and the free molecule. r²SCAN-D4, r²SCAN+rVV10 and, in all but the dearest crystals, PBE0-D4 are single points on those structures. The compound is taken to stay this crystal and to evaporate whole: melting, other crystal forms, the loss of a ligand and decomposition weren't calculated, so a value doesn't show that it can be sublimed. Each molecule is in a cube that keeps it over 9 Å from its images, with a dipole correction. The crystal's k-mesh is 2×2×2 for its energies, in a primitive cell of 9.4×11.6×12.7 Å, and repeats over at least 10.5 Å for its relaxation. PBE0's exact exchange is cut off at 7 Å in both phases. No other size of molecule was tried in the vapour. Its vibrations weren't calculated, so it has no vapour pressure, and the crystal's stability is untested.", "known_errors": ["In a check against measurements, rev-vdW-DF2 met our marks for enthalpies and temperatures, but missed our mark for changes between like compounds. They're mostly halides, carbonyls, cyclopentadienyls and β-diketonates, with no amide or alkoxide. Some vibrations, single points and gases' shapes were redone after its first scores.", "On 69 measured crystals the enthalpy's mean error was 13% in rev-vdW-DF2, 13% in r²SCAN-D4, 19% in r²SCAN+rVV10 and 11% in PBE0-D4, with biases of +8%, +3%, +17% and +3%. Part of that is the measurements', as two of one compound differ by 13% on average, in the 39 that have several. In rev-vdW-DF2 the change between 92 like pairs was off by 14 kJ/mol (81% of its mean size), with the right sign in 40 of the 53 changes of 10 kJ/mol or more.", "On 29, the kelvins at which a measured pressure is reached were off by 8%, 12%, 8% and 12%, in that order of methods, and the pressures by a mean 1.0, 1.6, 1.0 and 1.7 powers of ten. For the 16 metal-organics, hypothetical packings included, log10 of the calculated pressure over the measured one averaged +1.2, +1.9, +0.1 and +2.4, and 9 M(acac)3's entropies of sublimation were 12 to 20% too high, which r²SCAN+rVV10's high enthalpies offset.", "Hypothetical packings were off by 24% in 25 enthalpies and 15% in 6 temperatures, in rev-vdW-DF2. The worst temperature, ZrBr4's, was off by -44%.", "A second DFT program, our DFT code, repeated 44 early crystals' static energies on the same structures. It differed by a mean 1.5% in r²SCAN+rVV10, but was always lower in rev-vdW-DF2: by 4 to 7% for compounds with carbon, and by up to 18% for halides.", "In small crystals, 680 eV (six tested) or finer grids (five) moved the static energies by 0.6% at most. Another 3 Å on the least vacuum and the mesh's least repeat (eleven) moved them by up to 0.3%, or 2% in SbI3. A larger cell for the vibrations moved six crystals' entropies by up to 1.6%, and their lowest optical modes by up to 7%, but in 39 whose first cell had forces of over 0.04 eV/Å it moved the entropy by up to 6%, and in 17 of those a low mode by 10 to 58%. ", "For a random 30 early molecules of over 35 atoms, a longer search of the gas's shapes, from another seed, gained at most 0.6 kJ/mol (0.3% of the static energy). "], "spin": {"net_unpaired_electrons": "0", "about": "No other spin of the crystal's own molecule was calculated. The monomer's spin was chosen separately."}, "sublimation": [{"change": "Ga2(C7H16NO2)2(Me)4, crystal → Ga2(C7H16NO2)2(Me)4, gas", "static_energy_kJ_per_mol": {"rev-vdW-DF2": 149.0, "r²SCAN-D4": 136.1, "r²SCAN+rVV10": 155.2, "PBE0-D4": 127.5, "range": "27.7 kJ/mol, 20% of their mean size"}, "enthalpy_at_298_K_kJ_per_mol_guessed_as_2RT_less": {"rev-vdW-DF2": 144.1, "r²SCAN-D4": 131.2, "r²SCAN+rVV10": 150.3, "PBE0-D4": 122.5, "range": "27.8 kJ/mol, 20% of their mean size"}}, {"change": "1/2 Ga2(C7H16NO2)2(Me)4, crystal → GaC9H22NO2 (the monomer), gas", "static_energy_kJ_per_mol": {"rev-vdW-DF2": 117.6, "r²SCAN-D4": 116.5, "r²SCAN+rVV10": 128.1, "PBE0-D4": 112.0, "range": "16.1 kJ/mol, 14% of their mean size"}, "enthalpy_at_298_K_kJ_per_mol_guessed_as_2RT_less": {"rev-vdW-DF2": 112.6, "r²SCAN-D4": 111.6, "r²SCAN+rVV10": 123.2, "PBE0-D4": 107.0, "range": "16.2 kJ/mol, 14% of their mean size"}}], "parts_of_the_first_static_energy_kJ_per_mol": {"parting_the_rigid_molecules_in_rev-vdW-DF2": 157.0, "their_relaxing_in_the_gas_in_rev-vdW-DF2": -8.0, "the_D4_term_of_r²SCAN-D4": 91.3, "the_D4_term_of_PBE0-D4": 142.4}, "in_rev-vdW-DF2": {"mean_bonds_Å": {"relaxed_crystal": {"Ga–O": 2.045, "Ga–C": 1.989, "Ga–N": 2.364}, "gas": {"Ga–O": 2.037, "Ga–C": 1.986, "Ga–N": 2.413}}, "crystal": {"density_g_per_cm3": 1.351, "short_contacts_between_molecules_Å": {"H···H": 2.21, "C···H": 2.84, "O···H": 2.65, "Ga···C": 4.13}, "space_group": "P-1", "hall_symbol": "-P 1", "cell_Å_and_degrees": [9.404, 11.642, 12.743, 63.742, 83.211, 75.218], "fractional_sites": "Ga 0.1577 0.6797 0.3335; Ga 0.2192 0.9698 0.2541; O 0.3936 0.3077 0.2471; O 0.8961 0.3906 0.0851; O 0.3170 0.7735 0.2750; O 0.0598 0.8757 0.3067; N 0.3585 0.5176 0.3134; N 0.0124 0.1367 0.2447; C 0.4795 0.2318 0.1899; C 0.7834 0.5005 0.0207; C 0.5736 0.7783 0.2329; C 0.4239 0.7475 0.1006; C 0.8181 0.8579 0.3910; C 0.8511 0.9886 0.1749; C 0.4615 0.2831 0.3520; C 0.9016 0.3698 0.2040; C 0.4478 0.7199 0.2277; C 0.9098 0.9455 0.2975; C 0.3693 0.3798 0.3971; C 0.0264 0.2503 0.2618; C 0.4872 0.5705 0.3046; C 0.9038 0.0658 0.3203; C 0.0454 0.6622 0.2201; C 0.1488 0.5965 0.5074; C 0.3145 0.9587 0.3903; C 0.2526 0.0687 0.0835; H 0.5828 0.2647 0.1539; H 0.4132 0.2453 0.1183; H 0.5069 0.1261 0.2507; H 0.6733 0.4865 0.0592; H 0.8010 0.5920 0.0186; H 0.7875 0.5095 0.9309; H 0.5490 0.8854 0.1791; H 0.6769 0.7351 0.1998; H 0.5903 0.7594 0.3237; H 0.3282 0.7133 0.0931; H 0.5222 0.6985 0.0671; H 0.4030 0.8538 0.0443; H 0.8225 0.7698 0.3778; H 0.7020 0.9108 0.3877; H 0.8612 0.8262 0.4786; H 0.9193 0.0478 0.1056; H 0.7367 0.0468 0.1641; H 0.8538 0.9016 0.1607; H 0.5760 0.2967 0.3329; H 0.4671 0.1803 0.4175; H 0.7945 0.3528 0.2479; H 0.9210 0.4574 0.2085; H 0.2571 0.3624 0.4161; H 0.4161 0.3626 0.4796; H 0.0280 0.2232 0.3563; H 0.1325 0.2749 0.2245; H 0.5867 0.5235 0.2695; H 0.5129 0.5526 0.3937; H 0.7902 0.1274 0.3079; H 0.9349 0.0319 0.4120; H 0.0585 0.7356 0.1299; H 0.0837 0.5635 0.2221; H 0.9271 0.6754 0.2412; H 0.1975 0.6516 0.5397; H 0.2083 0.4925 0.5473; H 0.0339 0.6008 0.5385; H 0.4349 0.9272 0.3846; H 0.2769 0.8838 0.4707; H 0.2885 0.0524 0.3981; H 0.1945 0.0378 0.0338; H 0.3699 0.0515 0.0593; H 0.2107 0.1757 0.0540; H 0.3370 0.5255 0.2331; H 0.9829 0.1730 0.1588"}, "gas": {"Ga2(C7H16NO2)2(Me)4": {"search": "The learned potential OrbMol-v2 relaxed 40 shaken starts, with any groups turned, and no other isomer tried. DFT relaxed the shape that it has in the crystal's start, and the potential's lowest. They ended within 0.3 kJ/mol.", "ligand_atoms_at_bonding_distance": "Ga has 2 C and 1 N and 2 O (×2)", "dipole_D": 0.48, "structure_Å": "Ga -1.542 -0.512 -0.034; Ga 1.577 0.288 0.266; O -3.838 -3.254 -3.629; O 3.672 4.311 2.534; O 0.213 -0.928 -0.798; O -0.193 0.800 0.931; N -2.041 -2.196 -1.688; N 2.060 2.075 1.813; C -4.163 -4.030 -4.774; C 3.928 5.528 3.223; C 1.722 -2.409 -1.979; C 0.177 -0.864 -3.226; C -1.628 1.810 2.600; C -0.544 3.201 0.805; C -3.512 -4.056 -2.498; C 3.649 3.183 3.403; C 0.351 -1.730 -1.966; C -0.389 1.971 1.717; C -3.135 -3.116 -1.362; C 3.316 1.960 2.559; C -0.736 -2.821 -1.907; C 0.845 2.126 2.627; C -2.685 0.794 -1.003; C -1.978 -1.719 1.480; C 2.418 -1.085 1.425; C 2.348 1.355 -1.224; H -4.383 -3.330 -5.590; H -5.050 -4.665 -4.589; H -3.318 -4.682 -5.069; H 4.918 5.507 3.716; H 3.911 6.333 2.478; H 3.154 5.723 3.990; H 2.525 -1.657 -1.997; H 1.833 -3.048 -2.870; H 1.851 -3.032 -1.081; H -0.781 -0.321 -3.206; H 0.217 -1.476 -4.143; H 0.976 -0.111 -3.274; H -2.527 1.672 1.981; H -1.779 2.704 3.227; H -1.522 0.934 3.256; H 0.314 3.298 0.121; H -0.634 4.129 1.394; H -1.444 3.093 0.184; H -2.676 -4.741 -2.750; H -4.380 -4.682 -2.202; H 2.896 3.339 4.203; H 4.636 3.050 3.893; H -4.016 -2.509 -1.092; H -2.852 -3.704 -0.474; H 3.266 1.069 3.204; H 4.128 1.797 1.830; H -0.696 -3.442 -2.825; H -0.529 -3.474 -1.041; H 0.756 3.056 3.225; H 0.875 1.271 3.324; H -2.080 1.366 -1.724; H -3.497 0.292 -1.555; H -3.154 1.514 -0.315; H -1.442 -2.675 1.369; H -3.056 -1.935 1.549; H -1.656 -1.270 2.430; H 3.514 -0.982 1.473; H 2.184 -2.093 1.054; H 2.020 -1.010 2.451; H 2.804 0.712 -1.992; H 3.130 2.045 -0.867; H 1.560 1.950 -1.712; H -2.316 -1.671 -2.524; H 2.120 2.918 1.232"}, "GaC9H22NO2 (the monomer)": {"search": "The learned potential OrbMol-v2 relaxed 40 shaken starts, with its groups turned and its ligands swung about the metal. DFT relaxed the shape that it has in the crystal's start, and the potential's lowest. They ended within 0.3 kJ/mol.", "net_unpaired_electrons": 0, "ligand_atoms_at_bonding_distance": "Ga has 2 C and 1 N and 1 O", "dipole_D": 6.05, "structure_Å": "Ga 0.181 0.947 1.289; O 1.759 -1.244 -2.692; O -1.462 0.059 1.505; N 0.281 -0.059 -0.611; C 1.927 -2.110 -3.810; C -3.226 -1.114 0.391; C -1.082 -2.287 0.983; C 0.999 -0.082 -3.006; C -1.711 -0.948 0.547; C 0.858 0.722 -1.724; C -1.122 -0.498 -0.811; C 1.701 0.220 2.329; C -0.078 2.864 0.878; H 0.950 -2.457 -4.195; H 2.510 -2.972 -3.464; H 2.472 -1.604 -4.628; H -3.658 -1.425 1.353; H -3.482 -1.870 -0.370; H -3.679 -0.151 0.109; H 0.010 -2.201 1.100; H -1.295 -3.097 0.264; H -1.492 -2.570 1.963; H 0.008 -0.373 -3.412; H 1.512 0.527 -3.778; H 1.853 1.073 -1.405; H 0.226 1.607 -1.896; H -1.192 -1.298 -1.570; H -1.688 0.380 -1.166; H 1.669 -0.878 2.383; H 2.666 0.521 1.889; H 1.675 0.607 3.359; H -0.887 3.008 0.146; H 0.840 3.332 0.487; H -0.361 3.406 1.793; H 0.873 -0.890 -0.491"}}}, "run_times": ["r²SCAN single point on a molecule, to choose its spin, in VASP (70 atoms): 46 s on 32 vCPUs (AMD EPYC).", "rev-vdW-DF2 relaxation of a crystal and its cell in VASP (140 atoms): 1,834 s on 16 vCPUs (Intel Xeon).", "single points on a crystal, up to r²SCAN+rVV10, in VASP (140 atoms): 903 s on 16 vCPUs (Intel Xeon).", "single points on a crystal, up to PBE0, in VASP (140 atoms): 6,493 s on 32 vCPUs (AMD EPYC).", "rev-vdW-DF2 single point on a molecule in its crystal's shape, in VASP (70 atoms): 286 s on 32 vCPUs (AMD EPYC).", "a search of a molecule's shapes, with the learned potential OrbMol-v2, 4 runs (35 to 70 atoms): 93 to 189 s each on 8 vCPUs (AMD EPYC, Intel Xeon).", "rev-vdW-DF2 relaxation of a molecule in VASP, 2 runs (70 atoms): 478 to 1,406 s each on 32 vCPUs (AMD EPYC).", "single points on a molecule, up to r²SCAN+rVV10, in VASP (70 atoms): 546 s on 32 vCPUs (AMD EPYC).", "single points on a molecule, up to PBE0, in VASP (70 atoms): 367 s on 32 vCPUs (AMD EPYC).", "r²SCAN single point on a molecule, to choose its spin, in VASP (35 atoms): 55 s on 16 vCPUs (AMD EPYC).", "rev-vdW-DF2 relaxation of a molecule in VASP, 2 runs (35 atoms): 437 to 549 s each on 16 vCPUs (Intel Xeon).", "single points on a molecule, up to r²SCAN+rVV10, in VASP (35 atoms): 390 s on 16 vCPUs (Intel Xeon).", "single points on a molecule, up to PBE0, in VASP (35 atoms): 155 s on 16 vCPUs (Intel Xeon)."]}